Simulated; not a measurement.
{"formula": "YZn4", "space_group": "I4/mmm", "property": "electric field gradients and quadrupole couplings", "method": {"name": "r²SCAN", "program": "dft", "known_error": "In our tests on 74 crystals, 83 quadrupole couplings of various elements lay typically 10% from the measured ones, and within 25% four times in five, though small ones can be far off."}, "notes": ["The gradients are for atoms at rest. Vzz is the tensor's principal value of largest size. A coupling is the size of eQVzz/h, for the isotope's tabulated quadrupole moment Q (Stone, IAEA, INDC(NDS)-0833, 2021). A site's number counts its element's sites in the structure's order."], "caution": "Some of these results are doubtful; see the notes after them.", "values": {"sites": {"Y": {"Vzz_1e21_V_per_m2": 3.41, "asymmetry": 0.0}, "Zn1": {"Vzz_1e21_V_per_m2": -1.94, "asymmetry": 0.0, "Vzz_axis": "along c", "isotope": "67Zn", "quadrupole_coupling_size_MHz": 5.73, "highest_NQR_line_MHz": 1.72}, "Zn2": {"Vzz_1e21_V_per_m2": 0.89, "asymmetry": 0.0, "Vzz_axis": "along c (towards a neighbouring Zn)", "isotope": "67Zn", "quadrupole_coupling_size_MHz": 2.62, "highest_NQR_line_MHz": 0.786}}}, "structure": {"cell": {"a": 4.132, "c": 10.347}, "sites": [["Y", "2a", 0, 0, 0], ["Zn", "4d", 0, 0.5, 0.25], ["Zn", "4e", 0, 0, 0.3843]], "relaxed_in": "r²SCAN", "starting_structure": "a calculated one from the Alexandria database"}, "ground_state": {"method": "r²SCAN", "program": "dft", "energy_above_hull_meV_per_atom": 10, "magnetic_order": "none"}, "notes_on_the_results": {"notes": ["At Zn2, a coarser mesh of k-points changes the gradient by 5%.", "At Y, a coarser mesh of k-points may change the gradient by up to a quarter, or by 0.04 × 10²¹ V/m² where it is small."]}, "run_times": {"this_property": ["r²SCAN single point with electric field gradients, 2 runs (5 atoms): 14 s (2,048 k-points) and 30 s (4,608 k-points) on 4 vCPUs (AMD EPYC)."]}}